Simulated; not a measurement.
{"property": "how strain changes a point defect's energies", "host": "fluorite-type CoSi2", "formula": "CoSi2", "defect": "Mn on a site of Co", "symbol": "Mn_Co", "method": "Plane-wave PAW DFT, in a supercell of 96 sites with 6×6×6 k-points, Methfessel–Paxton smearing of 0.2 eV and the defect's own symmetry, at 0 K and without vibrations, dispersion or spin–orbit coupling. It started on that site and was rattled and relaxed, and no other site was searched. PBEsol relaxed the atoms to 0.005 eV/Å without strain, and to 0.01 at each strain of the series. r²SCAN and RPBE each moved the atoms again, without strain. Each method has its own lattice and elastic constants, and its cutoff's middle is 390 eV in PBEsol, 570 eV in r²SCAN and 390 eV in RPBE. Each relaxed cell was searched for lower electronic states of that symmetry. A strained one starts from the unstrained structure and magnetic order, so another form may come lower under strain. Dipoles come from the stress less the perfect supercell's, averaged over the defect's own symmetry.", "known_error": "On about 4×4×4 k-points the main method (PBEsol, or RPBE in Fe, Co and Ni) missed 63 measured volumes of solutes and vacancies in elemental metals by just over 25% of their mean size on average, with every clear sign right, which narrowly fails a mark that was set beforehand. It was worst in iron and for both vacancies that were checked, whose contractions came out about twice the measured ones. No compound was checked. The series' departures from straight lines depend on the k-mesh, and are unsure.", "definitions": "Strain and stress are positive in tension. The conventional cell's a lies along x and its b in the plane of x and y, and tensors are listed as xx, yy, zz, yz, xz and xy. The elastic dipole is minus the formation energy's slope in the strain, with the atoms' chemical potentials fixed. The relaxation volume is that energy's slope in the pressure, where 1 Å³ is 6.24 meV/GPa. It's the crystal's change of volume at a fixed number of sites. An atom's listed neighbours are only its nearest, and may leave out bonds that are over about a tenth longer. Under biaxial strain the crystal is a film on the named plane with a free face, and under uniaxial stress a bar along the named direction with free sides, both by linear elasticity.", "notes": [], "host_crystal": {"space_group": "Fm-3m", "a_b_c_Å": {"PBEsol": [5.312, 5.312, 5.312], "r²SCAN": [5.315, 5.315, 5.315], "RPBE": [5.391, 5.391, 5.391]}, "volume_per_atom_Å3": {"PBEsol": 12.49, "r²SCAN": 12.51, "RPBE": 13.05}, "bulk_modulus_GPa": {"PBEsol": 194, "r²SCAN": 197, "RPBE": 171}, "elastic_constants_in_PBEsol_GPa": {"C11": 263, "C12": 160, "C44": 96}}, "structure_in_PBEsol": {"point_group_within_0.04_Å": "m-3m", "in_words": "One Mn has 8 Si at 2.33 Å, and lies on a site of Co, which in the perfect crystal has 8 neighbours at a mean 2.30 Å. The largest moments, in μB, are 1.18 on Mn.", "nearest_atoms_Å": ["Mn 0.00 0.00 0.00", "Si 1.35 1.35 1.35", "Si -1.35 -1.35 -1.35", "Si 1.35 1.35 -1.35", "Si 1.35 -1.35 1.35", "Si -1.35 1.35 -1.35", "Si 1.35 -1.35 -1.35", "Si -1.35 -1.35 1.35", "Si -1.35 1.35 1.35"]}, "change_in_the_cell's_moment_μB": {"PBEsol": 1.7, "r²SCAN": 2.1, "RPBE": 1.8}, "guest's_moment_μB": {"PBEsol": 1.2, "r²SCAN": 1.8, "RPBE": 1.5}, "Bader_charges_and_volumes_in_PBEsol": "Mn -0.50 e and 12.4 Å³; the perfect host's Co -1.17 e and 13.5 Å³; the perfect host's Si +0.58 e and 12.0 Å³", "elastic_dipole_eV": {"PBEsol": [3.9, 3.9, 3.9, 0.0, 0.0, 0.0], "r²SCAN": [5.6, 5.6, 5.6, 0.0, 0.0, 0.0], "RPBE": [4.1, 4.1, 4.1, 0.0, 0.0, 0.0]}, "relaxation_volume_Å3": {"PBEsol": 3.2, "r²SCAN": 4.6, "RPBE": 3.9}, "slopes_of_the_formation_energy": {"meV_per_%_of_biaxial_strain": {"(0 0 1)": {"PBEsol": -30, "r²SCAN": -45, "RPBE": -31}}, "meV_per_%_of_strain_under_uniaxial_stress": {"[1 0 0]": {"PBEsol": -9, "r²SCAN": -14, "RPBE": -10}}}, "agreement_of_the_methods": "Each of the defect's volumes and slopes has 3 methods. Of the 3 that aren't close to zero, they agree on every sign, and their range is a median 33% of the largest size.", "series_in_PBEsol": {"hydrostatic_pressure": {"volume_change_%": [-1.5, 0.0, 1.5], "pressure_GPa": [3.02, 0.0, -2.81], "defect": {"change_in_formation_energy_meV": [58, 0, -58], "mean_distance_from_Mn_to_its_8_nearest_Si_Å": [2.321, 2.334, 2.347]}}, "biaxial_strain_on_(0 0 1)": {"strain_%": [-2.0, -1.0, 0.0, 1.0, 2.0], "stress_GPa": [-4.57, -2.27, 0.0, 2.28, 4.63], "volume_change_per_unit_strain": 0.78, "defect": {"change_in_formation_energy_meV": [32, 23, 0, -36, -79], "mean_distance_from_Mn_to_its_8_nearest_Si_Å": [2.322, 2.327, 2.334, 2.342, 2.351]}}, "uniaxial_stress_along_[1 0 0]": {"strain_%": [-1.0, 0.0, 1.0], "stress_GPa": [-1.47, 0.0, 1.36], "volume_change_per_unit_strain": 0.24, "defect": {"change_in_formation_energy_meV": [7, 0, -12], "mean_distance_from_Mn_to_its_8_nearest_Si_Å": [2.332, 2.334, 2.337]}}}, "run_times": ["PBEsol relaxation, in the DFT code (96 atoms): 20 s on 32 vCPUs (AMD EPYC).", "PBEsol relaxation and search for lower states of the perfect supercell, in the DFT code (96 atoms): 55 s on 16 vCPUs (AMD EPYC).", "PBEsol relaxation and search for lower states, in the DFT code (96 atoms): 56 s on 32 vCPUs (AMD EPYC).", "PBEsol relaxations and searches for lower states under strain of the perfect supercell, in the DFT code, 3 runs (96 atoms): 101 to 382 s each on 16 vCPUs (AMD EPYC).", "PBEsol relaxations and searches for lower states under strain, in the DFT code, 3 runs (96 atoms): 99 to 437 s each on 32 vCPUs (AMD EPYC).", "r²SCAN relaxation and search for lower states of the perfect supercell, in the DFT code (96 atoms): 144 s on 16 vCPUs (AMD EPYC).", "r²SCAN relaxation and search for lower states, in the DFT code (96 atoms): 143 s on 32 vCPUs (AMD EPYC).", "RPBE relaxation and search for lower states of the perfect supercell, in the DFT code (96 atoms): 84 s on 16 vCPUs (AMD EPYC).", "RPBE relaxation and search for lower states, in the DFT code (96 atoms): 69 s on 32 vCPUs (AMD EPYC)."]}